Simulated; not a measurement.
{"material": "amorphous SiO₂/largely crystalline HfO₂ with an oxide layer of 50% Ga and 50% Po", "family": "dipole layers between amorphous silica and largely crystalline hafnia", "design": {"dopant": "Ga", "codopant": "Po", "share": 50}, "added_cations_1e14_per_cm2": {"Ga": 3.63, "Po": 3.63}, "method": "Learned potentials made this structure. NEP89 quenched the two films, and PET-MAD relaxed them, and then, with every mass set to 25 u, melted the middle of the stack at 5000 K, held it at 3200 K for 4.5 ps, cooled it to 1400 K in 9 ps and then to 100 K, and relaxed it. r²SCAN at 500 eV (PAW, Γ point, dipole correction) then relaxed it for up to 12 steps, towards 0.12 eV/Å. Atoms tagged 0 stayed where the potentials put them, and those tagged 2 moved as one body. The undoped stacks' and crystalline oxides' values were calculated beforehand in the DFT code, with the same PAW files. A threshold shift is the vacuum step of a blank, which is the same stack with a layer of HfO₂, less this stack's.", "check_against_measurements": "This method missed its check: for six elements, differences between mean shifts were 0.32 V off, where 0.25 was allowed and predicting no change gives 0.44. That supports a large change's direction, and not its size. The other quantities are unchecked. No measured shift was compared for Ga. No measured shift was compared for Po.", "limits": "There is no silicon channel, gate metal or fixed charge, and the layer was put at the interface by hand. The potentials have no explicit long-range electrostatics. PET-MAD's energies favour large dipoles more than r²SCAN's do, so it probably exaggerates differences between layers. The slab's free faces can set its gap. The melt's height is fixed by an assumed volume for each oxide, which the added thickness mostly repeats.", "note": "This is one small glass. Its step scatters from glass to glass by 0.6 to 1.2 V, depending on the layer, so only the mean of many is a prediction. A state's shares are as the DFT code divides it among the atoms, and another division would give other shares.", "zero_of_the_shifts": "The blank only adds HfO₂ to HfO₂, which should shift nothing, yet its vacuum step lies 0.26 ± 0.05 V from that of the stack with no layer, for an unknown cause. So the zero of these shifts is unsure by about that much, and those from the blank were mostly more negative than the measured ones.", "threshold_shift_of_all_cells_V": {"mean": -0.516, "standard_error": 0.066, "cells": 127, "mean_from_the_stack_with_no_layer": -0.252}, "r2SCAN": {"vacuum_step_hafnia_less_silica_eV": -1.741, "slab_gap_eV": 3.457, "highest_filled_state_shares": {"Si": 0.04, "O": 0.94, "Hf": 0.0, "Ga": 0.02, "Po": 0.0}, "lowest_empty_state_shares": {"Si": 0.01, "O": 0.47, "Hf": 0.02, "Ga": 0.01, "Po": 0.49}, "threshold_shift_V": -0.281, "largest_force_left_eV_per_angstrom": 0.064, "dopants": {"Ga": {"effective_coordination_number": 3.97, "oxygen_bond_angstrom": 1.845, "share_of_its_oxygens_on_Si": 0.4, "share_of_its_oxygens_on_Hf": 0.27}, "Po": {"effective_coordination_number": 3.04, "oxygen_bond_angstrom": 2.02, "share_of_its_oxygens_on_Si": 0.27, "share_of_its_oxygens_on_Hf": 0.18}}, "Si_O_Si_bridges": 42, "oxygens_on_one_Si": 12, "O_O_bonds": 0}, "structure_from_the_learned_potentials": {"cell_angstrom": [10.5, 10.5, 29.0], "elements": "Si O Si O Si O Si Si O O O Si O Si O O O Si O O O O Si O Si O O O O Si O O O O O O Si Si Si Si Si O O O O O Si O O O O O O O O O Si O O O Si Si O O O Si O Si O O Si Si O O Hf Hf O O Hf O Hf O O O O Hf Hf O Hf O Hf O O Hf O O O O O Hf O Hf O O O O Hf O O O O Hf O O Hf O O Hf Hf O O Hf O Hf Hf O Hf O O O Hf O O O Hf O O O O O O Hf Hf O O O O O Ga O Po Po O Po O Ga Po Ga O Ga O O O O O O", "tags": "0101000011111101111111011001100100101110100001111000001000010100110100101212211221211221122211122111212111112212111122111222121212212212221212221111111111111111111111", "positions_angstrom": [[3.743, 9.258, 7.2], [5.512, 3.831, 10.557], [0.996, 9.025, 6.359], [4.467, 1.523, 11.08], [5.669, 6.847, 7.366], [3.729, 0.395, 7.414], [1.188, 6.043, 6.039], [9.689, 3.949, 5.808], [5.878, 8.433, 11.916], [6.292, 2.527, 12.68], [8.184, 3.115, 10.927], [8.633, 0.32, 8.866], [8.105, 7.724, 10.74], [1.27, 3.669, 10.746], [6.398, 7.084, 8.791], [8.124, 5.102, 14.773], [2.727, 9.517, 12.747], [6.77, 3.619, 11.572], [0.315, 4.44, 9.712], [8.366, 9.156, 8.631], [5.995, 5.17, 16.658], [0.348, 2.401, 11.174], [3.985, 4.706, 6.161], [3.553, 6.726, 12.082], [9.221, 0.048, 13.394], [5.349, 4.508, 5.235], [6.988, 3.467, 7.068], [8.99, 0.63, 10.41], [8.118, 9.698, 12.581], [10.188, 5.199, 8.473], [9.614, 4.097, 7.435], [9.071, 1.592, 12.869], [8.946, 6.193, 8.758], [3.477, 3.138, 6.399], [1.539, 7.025, 9.839], [4.702, 2.614, 8.481], [5.276, 6.403, 15.84], [7.253, 5.854, 13.66], [4.327, 2.816, 10.052], [4.295, 1.884, 7.096], [4.892, 1.7, 12.656], [2.595, 9.152, 6.051], [4.532, 5.652, 7.411], [8.241, 4.316, 5.102], [0.747, 9.041, 7.969], [2.759, 3.308, 10.166], [7.495, 8.299, 12.114], [7.082, 5.02, 12.298], [7.922, 7.26, 13.283], [8.18, 1.117, 6.064], [0.695, 7.567, 5.692], [9.844, 1.242, 8.074], [0.072, 10.287, 5.87], [0.232, 5.026, 5.222], [1.363, 9.518, 10.497], [2.716, 5.594, 5.636], [6.854, 4.629, 5.917], [5.634, 1.477, 6.284], [7.288, 1.22, 8.475], [5.778, 6.209, 14.269], [9.772, 1.103, 6.422], [9.28, 1.962, 11.294], [5.046, 8.304, 6.863], [3.22, 8.6, 8.593], [1.178, 8.195, 15.648], [7.983, 7.541, 9.145], [6.85, 6.189, 6.427], [1.701, 8.505, 9.235], [0.929, 5.877, 7.65], [10.278, 2.436, 5.624], [1.238, 9.188, 12.097], [7.044, 1.832, 6.979], [1.617, 4.83, 19.934], [2.995, 3.057, 21.885], [5.422, 1.32, 18.547], [1.746, 6.549, 23.471], [5.849, 4.804, 23.895], [4.056, 6.492, 18.295], [2.74, 10.003, 19.738], [0.6, 4.8, 23.898], [1.747, 3.051, 23.471], [4.174, 1.329, 20.228], [8.244, 3.051, 21.885], [6.908, 4.726, 20.154], [6.767, 3.232, 18.117], [9.658, 8.299, 22.367], [6.996, 3.052, 23.472], [4.272, 3.084, 18.341], [2.792, 3.073, 19.754], [0.602, 8.3, 23.892], [4.409, 8.303, 22.367], [5.524, 10.053, 22.082], [1.408, 3.05, 18.131], [5.447, 4.894, 18.741], [9.069, 10.386, 14.982], [0.602, 1.302, 23.894], [8.243, 6.554, 21.885], [9.491, 1.311, 20.226], [6.597, 9.61, 18.845], [5.194, 8.311, 18.329], [3.043, 4.805, 23.843], [8.185, 6.433, 19.772], [0.272, 6.548, 22.082], [4.118, 4.777, 20.275], [1.438, 6.203, 17.795], [3.69, 6.241, 15.621], [8.235, 10.14, 19.707], [9.033, 8.294, 20.114], [0.274, 3.052, 22.081], [2.993, 10.051, 21.884], [1.655, 8.36, 19.676], [9.659, 4.8, 22.368], [1.292, 2.649, 14.768], [3.643, 9.431, 15.603], [8.017, 4.18, 16.65], [6.22, 0.657, 16.588], [8.294, 1.305, 23.843], [1.745, 10.05, 23.468], [2.629, 6.622, 19.703], [1.635, 1.256, 19.947], [10.123, 4.455, 16.287], [9.659, 1.302, 22.368], [5.851, 1.302, 23.897], [6.995, 6.552, 23.47], [8.038, 3.072, 19.801], [3.044, 8.302, 23.842], [0.191, 4.732, 18.406], [3.043, 1.303, 23.836], [8.222, 2.495, 15.73], [8.29, 4.803, 23.84], [4.409, 4.803, 22.368], [9.503, 4.785, 20.243], [8.294, 8.302, 23.843], [8.243, 10.053, 21.886], [0.21, 1.43, 18.507], [5.523, 3.052, 22.083], [2.994, 6.552, 21.885], [5.852, 8.304, 23.894], [6.922, 1.367, 19.894], [0.27, 10.051, 22.081], [3.529, 1.568, 15.924], [4.411, 1.302, 22.366], [6.997, 10.052, 23.472], [5.522, 6.554, 22.08], [5.689, 7.839, 16.419], [1.409, 0.012, 17.64], [8.798, 5.681, 18.004], [1.559, 5.352, 14.726], [8.103, 0.774, 16.263], [9.352, 3.043, 18.247], [10.453, 4.199, 14.323], [1.715, 10.118, 15.618], [8.997, 0.3, 17.869], [4.276, 8.184, 13.201], [0.244, 10.161, 12.94], [1.957, 6.624, 16.09], [3.168, 3.388, 15.083], [4.843, 0.34, 15.421], [4.156, 8.335, 20.211], [1.79, 6.457, 11.56], [4.131, 10.158, 18.251], [3.716, 2.697, 13.254], [1.413, 4.7, 12.0], [0.793, 7.688, 12.44], [6.441, 6.852, 18.995], [5.092, 0.392, 13.591]]}, "structure_after_r2SCAN": {"cell_angstrom": [10.5, 10.5, 29.0], "elements": "Si O Si O Si O Si Si O O O Si O Si O O O Si O O O O Si O Si O O O O Si O O O O O O Si Si Si Si Si O O O O O Si O O O O O O O O O Si O O O Si Si O O O Si O Si O O Si Si O O Hf Hf O O Hf O Hf O O O O Hf Hf O Hf O Hf O O Hf O O O O O Hf O Hf O O O O Hf O O O O Hf O O Hf O O Hf Hf O O Hf O Hf Hf O Hf O O O Hf O O O Hf O O O O O O Hf Hf O O O O O Ga O Po Po O Po O Ga Po Ga O Ga O O O O O O", "tags": "0101000011111101111111011001100100101110100001111000001000010100110100101212211221211221122211122111212111112212111122111222121212212212221212221111111111111111111111", "positions_angstrom": [[3.743, 9.258, 7.2], [5.589, 3.85, 10.509], [0.996, 9.025, 6.359], [4.435, 1.636, 11.159], [5.669, 6.847, 7.366], [3.729, 0.395, 7.414], [1.188, 6.043, 6.039], [9.689, 3.949, 5.808], [5.902, 8.459, 11.941], [6.404, 2.543, 12.623], [8.272, 3.13, 10.876], [8.632, 0.314, 8.852], [8.112, 7.747, 10.723], [1.298, 3.677, 10.719], [6.398, 7.084, 8.791], [8.199, 5.092, 14.708], [2.784, 9.477, 12.723], [6.855, 3.64, 11.514], [0.315, 4.446, 9.713], [8.363, 9.156, 8.608], [6.035, 5.138, 16.591], [0.412, 2.374, 11.121], [3.985, 4.706, 6.161], [3.602, 6.699, 11.997], [9.274, 0.053, 13.357], [5.349, 4.508, 5.235], [6.988, 3.467, 7.068], [9.01, 0.617, 10.394], [8.146, 9.725, 12.563], [10.188, 5.199, 8.473], [9.614, 4.097, 7.435], [9.156, 1.599, 12.831], [8.946, 6.193, 8.758], [3.477, 3.138, 6.399], [1.528, 7.027, 9.823], [4.702, 2.614, 8.481], [5.337, 6.383, 15.778], [7.325, 5.862, 13.607], [4.356, 2.865, 10.052], [4.295, 1.884, 7.096], [4.958, 1.81, 12.707], [2.595, 9.152, 6.051], [4.532, 5.652, 7.411], [8.241, 4.316, 5.102], [0.747, 9.041, 7.969], [2.8, 3.392, 10.145], [7.518, 8.325, 12.101], [7.171, 5.046, 12.232], [7.973, 7.287, 13.262], [8.18, 1.117, 6.064], [0.695, 7.567, 5.692], [9.844, 1.242, 8.074], [0.072, 10.287, 5.87], [0.232, 5.026, 5.222], [1.382, 9.516, 10.487], [2.716, 5.594, 5.636], [6.854, 4.629, 5.917], [5.634, 1.477, 6.284], [7.288, 1.22, 8.475], [5.846, 6.196, 14.215], [9.772, 1.103, 6.422], [9.34, 1.955, 11.248], [5.046, 8.304, 6.863], [3.22, 8.6, 8.593], [1.175, 8.148, 15.595], [7.985, 7.545, 9.132], [6.85, 6.189, 6.427], [1.703, 8.506, 9.225], [0.929, 5.877, 7.65], [10.278, 2.436, 5.624], [1.292, 9.168, 12.081], [7.044, 1.832, 6.979], [1.694, 4.775, 19.864], [3.069, 3.017, 21.825], [5.506, 1.251, 18.519], [1.82, 6.508, 23.411], [5.923, 4.763, 23.835], [4.132, 6.454, 18.228], [2.812, 9.949, 19.702], [0.674, 4.759, 23.838], [1.821, 3.011, 23.411], [4.249, 1.282, 20.167], [8.318, 3.01, 21.825], [6.988, 4.705, 20.102], [6.849, 3.219, 18.069], [9.732, 8.259, 22.307], [7.07, 3.011, 23.412], [4.345, 3.039, 18.272], [2.87, 3.024, 19.685], [0.676, 8.259, 23.832], [4.483, 8.263, 22.307], [5.598, 10.012, 22.022], [1.496, 3.004, 18.038], [5.534, 4.865, 18.691], [9.147, 10.392, 14.949], [0.676, 1.261, 23.834], [8.317, 6.514, 21.825], [9.571, 1.264, 20.158], [6.62, 9.629, 18.818], [5.264, 8.279, 18.277], [3.117, 4.764, 23.783], [8.265, 6.4, 19.709], [0.346, 6.507, 22.022], [4.194, 4.74, 20.204], [1.519, 6.15, 17.721], [3.748, 6.262, 15.53], [8.293, 10.113, 19.657], [9.087, 8.266, 20.048], [0.348, 3.011, 22.021], [3.067, 10.01, 21.824], [1.733, 8.306, 19.615], [9.733, 4.759, 22.308], [1.362, 2.611, 14.659], [3.643, 9.379, 15.53], [8.082, 4.158, 16.578], [6.25, 0.621, 16.541], [8.368, 1.264, 23.783], [1.819, 10.009, 23.408], [2.714, 6.57, 19.65], [1.712, 1.204, 19.853], [10.198, 4.375, 16.211], [9.733, 1.262, 22.307], [5.925, 1.261, 23.837], [7.069, 6.512, 23.41], [8.122, 3.048, 19.745], [3.118, 8.261, 23.782], [0.272, 4.688, 18.337], [3.117, 1.263, 23.776], [8.247, 2.467, 15.672], [8.364, 4.762, 23.78], [4.483, 4.762, 22.308], [9.584, 4.75, 20.175], [8.368, 8.262, 23.783], [8.317, 10.013, 21.826], [0.275, 1.388, 18.429], [5.597, 3.012, 22.023], [3.068, 6.512, 21.825], [5.926, 8.264, 23.834], [7.0, 1.352, 19.859], [0.344, 10.01, 22.021], [3.517, 1.491, 15.926], [4.485, 1.261, 22.306], [7.071, 10.012, 23.412], [5.596, 6.513, 22.02], [5.757, 7.819, 16.359], [1.397, -0.037, 17.504], [8.875, 5.639, 17.936], [1.613, 5.336, 14.662], [8.131, 0.751, 16.214], [9.436, 3.005, 18.184], [10.55, 4.168, 14.264], [1.714, 10.041, 15.528], [9.024, 0.282, 17.814], [4.29, 8.113, 13.158], [0.294, 10.139, 12.922], [2.004, 6.6, 16.018], [3.177, 3.331, 15.231], [4.843, 0.287, 15.409], [4.233, 8.284, 20.146], [1.825, 6.436, 11.524], [4.165, 10.11, 18.186], [3.941, 2.914, 13.423], [1.406, 4.69, 11.99], [0.854, 7.666, 12.44], [6.526, 6.834, 18.932], [5.108, 0.479, 13.603]]}, "run_times": ["melt and quench of 2 cells with the learned potential PET-MAD, 64 runs (166 atoms): 2,006 to 6,921 s each on 4 vCPUs (AMD EPYC, Intel Xeon).", "r²SCAN relaxation, 128 runs (166 atoms): 451 to 1,874 s each on 16 vCPUs (AMD EPYC, Intel Xeon).", "HSE06 single point, 4 runs (166 atoms): 658 to 1,834 s each on 16 vCPUs (AMD EPYC, Intel Xeon)."]}